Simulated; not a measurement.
{"material": "amorphous SiO₂/largely crystalline HfO₂ with an oxide layer of 75% Sc and 25% La", "family": "dipole layers between amorphous silica and largely crystalline hafnia", "design": {"dopant": "La", "codopant": "Sc", "share": 75}, "added_cations_1e14_per_cm2": {"La": 1.81, "Sc": 5.44}, "method": "Learned potentials made this structure. NEP89 quenched the two films, and PET-MAD relaxed them, and then, with every mass set to 25 u, melted the middle of the stack at 5000 K, held it at 3200 K for 4.5 ps, cooled it to 1400 K in 9 ps and then to 100 K, and relaxed it. r²SCAN at 500 eV (PAW, Γ point, dipole correction) then relaxed it for up to 12 steps, towards 0.12 eV/Å. Atoms tagged 0 stayed where the potentials put them, and those tagged 2 moved as one body. The undoped stacks' and crystalline oxides' values were calculated beforehand in the DFT code, with the same PAW files. A threshold shift is the vacuum step of a blank, which is the same stack with a layer of HfO₂, less this stack's.", "check_against_measurements": "This method missed its check: for six elements, differences between mean shifts were 0.32 V off, where 0.25 was allowed and predicting no change gives 0.44. That supports a large change's direction, and not its size. The other quantities are unchecked. Measured with Sc alone, in other stacks: −0.05 V for a whole film of its oxide, with fixed charge taken out (Adachi et al., ECS Transactions 11(4), 157, 2007).", "limits": "There is no silicon channel, gate metal or fixed charge, and the layer was put at the interface by hand. The potentials have no explicit long-range electrostatics. PET-MAD's energies favour large dipoles more than r²SCAN's do, so it probably exaggerates differences between layers. The slab's free faces can set its gap. The melt's height is fixed by an assumed volume for each oxide, which the added thickness mostly repeats.", "note": "This is one small glass. Its step scatters from glass to glass by 0.6 to 1.2 V, depending on the layer, so only the mean of many is a prediction. A state's shares are as the DFT code divides it among the atoms, and another division would give other shares.", "zero_of_the_shifts": "The blank only adds HfO₂ to HfO₂, which should shift nothing, yet its vacuum step lies 0.26 ± 0.05 V from that of the stack with no layer, for an unknown cause. So the zero of these shifts is unsure by about that much, and those from the blank were mostly more negative than the measured ones.", "threshold_shift_of_all_cells_V": {"mean": -0.344, "standard_error": 0.061, "cells": 128, "mean_from_the_stack_with_no_layer": -0.079}, "r2SCAN": {"vacuum_step_hafnia_less_silica_eV": -0.845, "slab_gap_eV": 4.434, "highest_filled_state_shares": {"Si": 0.0, "O": 0.95, "Hf": 0.04, "Sc": 0.0, "La": 0.0}, "lowest_empty_state_shares": {"Si": 0.0, "O": 0.36, "Hf": 0.4, "Sc": 0.22, "La": 0.02}, "threshold_shift_V": -1.297, "largest_force_left_eV_per_angstrom": 0.088, "dopants": {"La": {"effective_coordination_number": 5.53, "oxygen_bond_angstrom": 2.491, "share_of_its_oxygens_on_Si": 0.64, "share_of_its_oxygens_on_Hf": 0.5}, "Sc": {"effective_coordination_number": 4.69, "oxygen_bond_angstrom": 2.067, "share_of_its_oxygens_on_Si": 0.43, "share_of_its_oxygens_on_Hf": 0.64}}, "Si_O_Si_bridges": 39, "oxygens_on_one_Si": 18, "O_O_bonds": 0}, "structure_from_the_learned_potentials": {"cell_angstrom": [10.5, 10.5, 29.0], "elements": "Si Si O O O Si O Si Si O O Si O O Si O O O O O O Si O O Si Si Si Si O O O Si O O O O Si O Si O O O O O Si O O O Si O O Si O Si O O Si O O O Si O Si O O O O O Si O Si O Hf O Hf O O O O O O O O O Hf Hf Hf Hf O O O O O O O Hf Hf Hf O O O O O Hf Hf O O O O Hf O Hf O O O Hf O Hf Hf O Hf O O Hf O O O O Hf Hf Hf O Hf O O O O O Hf O Hf O O O Sc O O Sc Sc O O O O O O La O Sc Sc O O O Sc La", "tags": "11010011101110000100101101000010011000100000001101111100010111110011101111111111112121212122211211222122222122221212212212121221212111212111122211111111111111111111", "positions_angstrom": [[6.948, 8.886, 12.14], [5.686, 7.502, 9.554], [6.332, 1.3, 5.241], [4.62, 4.774, 12.297], [5.314, 8.679, 8.448], [4.929, 1.329, 6.094], [4.496, 1.957, 12.108], [7.785, 3.531, 10.518], [2.517, 4.772, 15.314], [9.841, 3.925, 6.968], [6.22, 3.342, 10.786], [0.488, 8.834, 15.407], [0.492, 1.962, 11.662], [1.359, 10.039, 5.487], [8.41, 9.022, 7.435], [3.289, 8.158, 5.668], [5.456, 6.79, 6.464], [8.34, 4.754, 11.435], [3.045, 9.826, 7.68], [9.927, 9.384, 7.006], [4.475, 6.54, 10.03], [8.284, 3.799, 7.429], [2.604, 2.423, 10.581], [3.66, 9.112, 14.087], [10.483, 0.13, 6.132], [2.413, 9.264, 13.044], [7.74, 1.018, 6.015], [6.879, 6.454, 7.158], [4.402, 2.863, 6.174], [0.426, 1.409, 7.003], [10.005, 10.471, 10.472], [3.821, 6.833, 6.447], [3.861, 0.31, 5.404], [6.273, 3.137, 13.517], [7.748, 1.953, 15.333], [8.003, 7.577, 6.83], [0.567, 2.962, 7.394], [3.082, 6.84, 7.925], [9.589, 1.12, 11.52], [7.867, 2.301, 7.002], [8.279, 9.181, 9.027], [9.19, 0.723, 5.261], [6.716, 6.516, 8.778], [3.444, 5.372, 5.82], [4.472, 10.071, 8.454], [1.948, 3.514, 6.82], [9.362, 3.992, 13.715], [4.137, 0.194, 9.948], [2.856, 9.693, 6.05], [2.467, 7.901, 12.148], [8.538, 2.145, 10.857], [3.378, 5.775, 9.104], [6.045, 8.153, 10.972], [9.68, 4.764, 12.341], [8.104, 3.951, 9.021], [0.556, 2.949, 9.012], [3.469, 4.04, 6.77], [2.615, 0.178, 12.138], [7.447, 10.14, 6.797], [9.74, 7.776, 15.314], [5.377, 3.396, 12.175], [2.311, 4.119, 13.845], [1.072, 3.024, 10.52], [3.286, 1.515, 14.637], [3.98, 4.497, 8.275], [5.157, 0.792, 7.628], [2.115, 5.498, 10.009], [1.003, 9.318, 13.874], [3.502, 1.126, 11.097], [7.414, 4.981, 6.734], [9.338, 9.0, 10.274], [10.434, 7.848, 10.151], [6.065, 3.599, 18.455], [0.431, 4.333, 11.31], [7.635, 0.978, 19.676], [4.098, 7.54, 17.738], [9.405, 7.377, 19.891], [0.691, 2.202, 17.986], [2.278, 2.565, 20.144], [5.468, 7.884, 15.558], [4.162, 2.691, 18.345], [9.356, 10.473, 19.457], [2.397, 9.412, 23.751], [7.802, 9.876, 15.149], [2.395, 2.728, 22.225], [3.653, 8.77, 16.233], [5.894, 7.977, 22.231], [7.587, 6.743, 19.342], [4.145, 6.574, 21.745], [5.986, 2.547, 20.177], [9.396, 9.408, 23.756], [7.645, 9.096, 21.938], [2.394, 1.352, 23.698], [0.373, 4.815, 18.737], [7.658, 2.272, 18.116], [4.147, 0.063, 23.322], [2.201, 3.743, 18.535], [9.285, 0.817, 14.923], [2.395, 6.602, 23.7], [0.645, 9.095, 21.935], [0.648, 6.574, 21.744], [9.158, 4.2, 16.35], [0.645, 3.845, 21.932], [5.895, 2.729, 22.225], [7.646, 0.061, 23.324], [2.393, 4.16, 23.752], [7.644, 6.576, 21.744], [2.369, 0.119, 19.399], [4.144, 1.324, 21.741], [7.646, 5.312, 23.324], [0.648, 1.324, 21.74], [9.396, 2.728, 22.225], [9.455, 2.501, 20.091], [5.897, 4.157, 23.754], [7.885, 4.771, 19.001], [4.145, 5.312, 23.326], [7.647, 1.324, 21.741], [7.54, 3.927, 15.047], [0.646, 5.311, 23.323], [9.396, 6.599, 23.698], [0.574, 0.981, 19.667], [4.146, 3.846, 21.937], [2.344, 7.834, 20.128], [9.396, 7.978, 22.229], [1.767, 8.263, 16.176], [4.148, 9.098, 21.934], [9.395, 1.348, 23.694], [2.545, 3.587, 16.486], [2.396, 7.978, 22.228], [4.086, 6.902, 19.624], [0.646, 0.063, 23.321], [0.63, 1.836, 14.853], [4.117, 1.068, 19.595], [7.752, 5.94, 14.862], [5.895, 9.406, 23.759], [5.945, 7.698, 20.12], [9.396, 4.158, 23.752], [2.731, 5.421, 19.375], [7.546, 7.931, 15.378], [0.003, 10.188, 16.142], [9.372, 3.57, 18.254], [5.896, 1.346, 23.692], [7.646, 3.846, 21.935], [5.893, 6.597, 23.7], [1.929, 2.256, 13.46], [7.291, 7.214, 17.383], [6.131, 4.213, 16.472], [9.956, 5.703, 14.989], [1.066, 6.693, 11.225], [8.458, 8.801, 11.61], [3.603, 0.091, 16.841], [9.173, 0.671, 12.978], [5.401, 5.485, 18.744], [5.849, 0.101, 19.352], [10.271, 6.197, 12.806], [5.677, 0.844, 14.331], [1.236, 5.67, 15.665], [5.405, 6.196, 16.768], [2.127, 1.447, 16.25], [6.311, 10.306, 12.48], [6.791, 7.858, 13.376], [3.878, 5.716, 15.338], [0.808, 6.568, 19.727], [4.61, 6.79, 13.209]]}, "structure_after_r2SCAN": {"cell_angstrom": [10.5, 10.5, 29.0], "elements": "Si Si O O O Si O Si Si O O Si O O Si O O O O O O Si O O Si Si Si Si O O O Si O O O O Si O Si O O O O O Si O O O Si O O Si O Si O O Si O O O Si O Si O O O O O Si O Si O Hf O Hf O O O O O O O O O Hf Hf Hf Hf O O O O O O O Hf Hf Hf O O O O O Hf Hf O O O O Hf O Hf O O O Hf O Hf Hf O Hf O O Hf O O O O Hf Hf Hf O Hf O O O O O Hf O Hf O O O Sc O O Sc Sc O O O O O O La O Sc Sc O O O Sc La", "tags": "11010011101110000100101101000010011000100000001101111100010111110011101111111111112121212122211211222122222122221212212212121221212111212111122211111111111111111111", "positions_angstrom": [[6.982, 8.775, 12.164], [5.68, 7.497, 9.548], [6.332, 1.3, 5.241], [4.625, 4.6, 12.278], [5.314, 8.679, 8.448], [4.929, 1.329, 6.094], [4.511, 1.822, 12.105], [7.817, 3.419, 10.496], [2.548, 4.608, 15.318], [9.841, 3.925, 6.968], [6.262, 3.19, 10.785], [0.544, 8.637, 15.41], [0.513, 1.898, 11.627], [1.359, 10.039, 5.487], [8.41, 9.022, 7.435], [3.289, 8.158, 5.668], [5.456, 6.79, 6.464], [8.365, 4.601, 11.469], [3.045, 9.826, 7.68], [9.927, 9.384, 7.006], [4.473, 6.527, 10.033], [8.284, 3.799, 7.429], [2.624, 2.335, 10.564], [3.686, 8.945, 14.03], [10.483, 0.13, 6.132], [2.418, 9.127, 13.017], [7.74, 1.018, 6.015], [6.879, 6.454, 7.158], [4.402, 2.863, 6.174], [0.426, 1.409, 7.003], [10.089, 10.359, 10.453], [3.821, 6.833, 6.447], [3.861, 0.31, 5.404], [6.314, 2.98, 13.506], [7.827, 1.735, 15.301], [8.003, 7.577, 6.83], [0.567, 2.962, 7.394], [3.082, 6.84, 7.925], [9.634, 1.024, 11.468], [7.867, 2.301, 7.002], [8.279, 9.181, 9.027], [9.19, 0.723, 5.261], [6.716, 6.516, 8.778], [3.444, 5.372, 5.82], [4.472, 10.071, 8.454], [1.948, 3.514, 6.82], [9.472, 3.791, 13.69], [4.144, 0.127, 9.956], [2.856, 9.693, 6.05], [2.45, 7.782, 12.098], [8.587, 2.021, 10.75], [3.376, 5.77, 9.102], [6.053, 8.121, 10.969], [9.719, 4.633, 12.348], [8.104, 3.951, 9.021], [0.556, 2.949, 9.012], [3.469, 4.04, 6.77], [2.597, 0.058, 12.128], [7.447, 10.14, 6.797], [9.826, 7.542, 15.328], [5.412, 3.231, 12.172], [2.209, 4.009, 13.851], [1.109, 2.97, 10.506], [3.305, 1.428, 14.559], [3.98, 4.497, 8.275], [5.157, 0.792, 7.628], [2.115, 5.447, 9.986], [1.018, 9.161, 13.87], [3.492, 1.031, 11.113], [7.414, 4.981, 6.734], [9.35, 8.924, 10.254], [10.392, 7.726, 10.104], [6.164, 3.331, 18.375], [0.471, 4.269, 11.303], [7.744, 0.69, 19.579], [4.206, 7.3, 17.674], [9.491, 7.084, 19.826], [0.782, 1.951, 17.91], [2.396, 2.254, 20.066], [5.536, 7.625, 15.462], [4.261, 2.409, 18.242], [9.463, 10.19, 19.338], [2.499, 9.075, 23.668], [7.89, 9.626, 15.093], [2.497, 2.391, 22.142], [3.781, 8.539, 16.165], [5.996, 7.64, 22.148], [7.674, 6.45, 19.277], [4.247, 6.236, 21.662], [6.073, 2.248, 20.086], [9.498, 9.071, 23.672], [7.747, 8.758, 21.855], [2.496, 1.015, 23.615], [0.461, 4.518, 18.718], [7.756, 1.999, 18.033], [4.249, -0.275, 23.24], [2.289, 3.474, 18.486], [9.326, 0.568, 14.884], [2.498, 6.265, 23.617], [0.747, 8.758, 21.852], [0.75, 6.237, 21.661], [9.245, 3.978, 16.316], [0.747, 3.508, 21.849], [5.997, 2.392, 22.142], [7.748, -0.276, 23.241], [2.495, 3.823, 23.669], [7.746, 6.238, 21.662], [2.487, -0.124, 19.152], [4.246, 0.987, 21.658], [7.748, 4.975, 23.241], [0.75, 0.986, 21.656], [9.498, 2.39, 22.142], [9.552, 2.187, 20.009], [5.999, 3.819, 23.671], [7.974, 4.483, 18.941], [4.247, 4.975, 23.243], [7.749, 0.986, 21.658], [7.63, 3.704, 14.995], [0.748, 4.974, 23.24], [9.498, 6.262, 23.615], [0.68, 0.69, 19.561], [4.248, 3.509, 21.854], [2.439, 7.549, 20.051], [9.498, 7.64, 22.146], [1.872, 8.122, 16.135], [4.251, 8.761, 21.851], [9.498, 1.01, 23.611], [2.649, 3.384, 16.443], [2.499, 7.641, 22.145], [4.181, 6.624, 19.545], [0.748, -0.275, 23.238], [0.686, 1.602, 14.888], [4.236, 0.806, 19.503], [7.851, 5.71, 14.812], [5.997, 9.069, 23.676], [6.046, 7.404, 20.046], [9.498, 3.821, 23.669], [2.83, 5.147, 19.298], [7.624, 7.69, 15.322], [0.019, 9.961, 16.156], [9.471, 3.292, 18.189], [5.999, 1.009, 23.609], [7.748, 3.509, 21.852], [5.995, 6.26, 23.617], [1.862, 2.139, 13.452], [7.36, 6.949, 17.316], [6.204, 3.964, 16.403], [10.056, 5.476, 15.009], [1.023, 6.592, 11.211], [8.479, 8.751, 11.596], [3.911, -0.097, 16.601], [9.228, 0.578, 12.926], [5.495, 5.211, 18.669], [5.958, -0.173, 19.229], [10.277, 6.073, 12.827], [5.626, 0.687, 14.442], [1.301, 5.496, 15.807], [5.484, 5.939, 16.696], [2.252, 1.237, 16.2], [6.321, 10.154, 12.598], [6.878, 7.643, 13.313], [3.919, 5.526, 15.271], [0.896, 6.288, 19.637], [4.655, 6.648, 13.121]]}, "run_times": ["melt and quench of 2 cells with the learned potential PET-MAD, 64 runs (164 atoms): 1,986 to 5,424 s each on 4 vCPUs (AMD EPYC, Intel Xeon).", "r²SCAN relaxation, 128 runs (164 atoms): 110 to 802 s each on 16 vCPUs (AMD EPYC, Intel Xeon).", "HSE06 single point, 4 runs (164 atoms): 373 to 626 s each on 16 vCPUs (AMD EPYC, Intel Xeon)."]}